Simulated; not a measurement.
{"formula": "Sr2FeNbO6", "space_group": "P4/mmm", "property": "band gap", "method": {"name": "HSE06, without phonons or spin–orbit coupling", "program": "dft", "known_error": "In our tests on 44 magnetic insulators of 3d metals, HSE06 missed the measured gap, mostly an edge of absorption, by 0.7 eV on average, and was usually too wide."}, "notes": ["Whether the gap is direct is judged in the zone of the magnetic cell, which is twice as large as the crystal's primitive cell and folds its bands.", "Excitations within a partly filled d shell can absorb light far below this gap.", "The remaining notes are on the crystal's structure and ground state.", "The crystal lies 25 meV per atom above another structure of this formula, one from OQMD in space group I4/m.", "r²SCAN+U can choose the wrong magnetic order, or give one to a crystal that really has none."], "values": {"band_gap_eV": 3.08, "gap_type": "indirect", "least_direct_gap_eV": 3.21, "sizes_of_the_largest_moments_within_atomic_spheres_μB": {"Fe": 4.01}}, "measured": ["Measured on Sr2FeNbO6 (cubic double perovskite, Fm-3m): band gap 2.06 eV."], "structure": {"cell": {"a": 5.63, "c": 3.992}, "sites": [["Sr", "2e", 0, 0.5, 0.5], ["Fe", "1a", 0, 0, 0], ["Nb", "1c", 0.5, 0.5, 0], ["O", "1b", 0, 0, 0.5], ["O", "1d", 0.5, 0.5, 0.5], ["O", "4j", 0.2547, 0.2547, 0]], "relaxed_in": "r²SCAN+U (U = 2.5 eV on Fe)", "starting_structure": "a calculated one from the Alexandria database"}, "ground_state": {"method": "r²SCAN+U", "program": "dft", "energy_above_hull_meV_per_atom": 25, "band_gap_eV": 2.2, "magnetic_order": "antiferromagnetic"}, "run_times": {"this_property": ["HSE06 single point with band energies (20 atoms, 36 k-points, bands at 7 k-points, spin-polarised): 43 s on 16 vCPUs (AMD EPYC)."]}}